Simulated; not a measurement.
{"series": "the O 1s line of O that is bonded to one Al and one In at an interface, from that of the amorphous Al₂O₃ there, by the stack", "what_changes": "the stack, and the atom's own place and strain", "about": "These values are gathered from the members' own records, and the series may have further members that aren't given here. A pair of members is compared in the methods that have both. The methods disagree on it if two put it in opposite orders, each by more than any stated margin, and it's otherwise too close to tell if one is within that margin. Signs are counted likewise. A percentage is null where the mean size is within the margin. Agreement between methods doesn't show that they're right.", "quantities": [{"quantity": "its shift, in eV", "methods_and_checks": [{"for": ["O109 in a stack of Al₂O₃ on In-terminated InAs(001), 0.1 Å into the InAs from interface 2"], "about": "XPS binding energies by ΔSCF in VASP 6.6.1, with plane waves to 420 eV and PAW potentials, in the screened hybrid HSE06, the meta-GGA r²SCAN and the GGA PBEsol, each self-consistent. A binding energy is the total energy with one core electron taken from one atom, less the ground state's, with the atoms held. The valence electrons relax about the hole. The hole is spherical and has no spin, and the other core electrons are frozen, so there are no multiplets, spin–orbit splittings, satellites or widths. The structures were relaxed beforehand in our DFT code's HSE06. The runs have the one k-point (¼, ¼, ¼). The electron leaves the cell, and the hole's periodic images are removed by this study's own solution of Komsa and Pasquarello's model, with the layers' calculated optical permittivities. That leaves a lone hole at its nearest interface, with the thick layer on each side going on for ever, and with any layer of under 8.5 Å between them as it is. No layer has free carriers. Each binding energy is calculated as a difference from the same line in a gas, and put on an absolute scale by the measured O 1s at 539.9 eV in H₂O (as given in Huang, J. Chem. Theory Comput., 20, 7990, 2024). A shift uses no measured value. The valence edge of InAs is its bulk's, at the layer's middle in the clean stack, in each functional's own bands, and a crystal's includes spin–orbit coupling. Its distance from this cell's last filled level is our DFT code's, with r²SCAN's for PBEsol. A measurement from the Fermi level is higher by that level's height over the edge. Against measurements, this study's HSE06 values (r²SCAN's at metals) were off on average by 0.32 eV (28.4%) in 55 shifts of atoms at interfaces or defects (with the right sign in 50 of the 51 of 0.3 eV or more), 0.33 eV (12.1%) in 16 shifts between layers (with the right sign in 16 of the 16 of 0.3 eV or more) and 0.42 eV (42% of a typical shift of 1 eV) in 38 lines counted from another element's or from a metal's Fermi level. Our marks are 25% with nine right signs in ten for each of the first two groups, and 0.5 eV for the third. By those, the first misses. Without GeO₂'s values, whose miss led us to change Ge's PAW file, the first group was 0.29 eV (26.6%) off, and the first misses. 49 more measured values have no calculated one. A measured peak's assignment to a bonding is itself often inferred, and some were measured on another shell, as Ga's and Ge's 3d. Of the shifts in the first two groups, O's 12 were 0.50 eV (32.1%) off. As a test of the frozen core, HSE06's shifts between gas molecules were set against all-electron ΔSCF in PySCF: O 1s was, on average over 15 shifts, 0.02 eV (1%) off. Each value is one atom's, in one small model, and atoms of one bonding differ by a few tenths of an eV in a glass. The core is frozen but for the hole."}, {"for": ["O118 in a stack of Al₂O₃ on In-terminated InP(001), 0.2 Å into the amorphous Al₂O₃ from interface 2"], "about": "XPS binding energies by ΔSCF in VASP 6.6.1, with plane waves to 420 eV and PAW potentials, in the screened hybrid HSE06, the meta-GGA r²SCAN and the GGA PBEsol, each self-consistent. A binding energy is the total energy with one core electron taken from one atom, less the ground state's, with the atoms held. The valence electrons relax about the hole. The hole is spherical and has no spin, and the other core electrons are frozen, so there are no multiplets, spin–orbit splittings, satellites or widths. The structures were relaxed beforehand in our DFT code's HSE06. The runs have the one k-point (¼, ¼, ¼). The electron leaves the cell, and the hole's periodic images are removed by this study's own solution of Komsa and Pasquarello's model, with the layers' calculated optical permittivities. That leaves a lone hole at its nearest interface, with the thick layer on each side going on for ever, and with any layer of under 8.5 Å between them as it is. No layer has free carriers. Each binding energy is calculated as a difference from the same line in a gas, and put on an absolute scale by the measured O 1s at 539.9 eV in H₂O (as given in Huang, J. Chem. Theory Comput., 20, 7990, 2024). A shift uses no measured value. The valence edge of InP is its bulk's, at the layer's middle in the clean stack, in each functional's own bands, and a crystal's includes spin–orbit coupling. Its distance from this cell's last filled level is our DFT code's, with r²SCAN's for PBEsol. A measurement from the Fermi level is higher by that level's height over the edge. Against measurements, this study's HSE06 values (r²SCAN's at metals) were off on average by 0.32 eV (28.4%) in 55 shifts of atoms at interfaces or defects (with the right sign in 50 of the 51 of 0.3 eV or more), 0.33 eV (12.1%) in 16 shifts between layers (with the right sign in 16 of the 16 of 0.3 eV or more) and 0.42 eV (42% of a typical shift of 1 eV) in 38 lines counted from another element's or from a metal's Fermi level. Our marks are 25% with nine right signs in ten for each of the first two groups, and 0.5 eV for the third. By those, the first misses. Without GeO₂'s values, whose miss led us to change Ge's PAW file, the first group was 0.29 eV (26.6%) off, and the first misses. 49 more measured values have no calculated one. A measured peak's assignment to a bonding is itself often inferred, and some were measured on another shell, as Ga's and Ge's 3d. Of the shifts in the first two groups, O's 12 were 0.50 eV (32.1%) off. As a test of the frozen core, HSE06's shifts between gas molecules were set against all-electron ΔSCF in PySCF: O 1s was, on average over 15 shifts, 0.02 eV (1%) off. Each value is one atom's, in one small model, and atoms of one bonding differ by a few tenths of an eV in a glass. The core is frozen but for the hole."}], "members": [{"member": "O109 in a stack of Al₂O₃ on In-terminated InAs(001), 0.1 Å into the InAs from interface 2", "HSE06": -2.16, "r²SCAN": -2.15, "PBEsol": -2.06}, {"member": "O118 in a stack of Al₂O₃ on In-terminated InP(001), 0.2 Å into the amorphous Al₂O₃ from interface 2", "note": "The disorder of so small a cell leaves a built-in field of about 0.5 V/nm in the film, in HSE06, which shifts its levels with depth.", "HSE06": -1.35, "r²SCAN": -1.37, "PBEsol": -1.31}], "agreement": {"margin": 0.1, "all methods": {"on_each_member's_sign": {"agree": 2, "disagree": 0}, "on_each_pair's_order": {"agree": 1, "disagree": 0}}, "r²SCAN against HSE06": {"on_each_member's_sign": {"agree": 2, "disagree": 0}, "on_each_pair's_order": {"agree": 1, "disagree": 0}, "mean_difference": -0.005, "mean_absolute_difference_as_percent_of_the_mean_size": 0.9, "mean_absolute_difference_in_changes_between_members_as_percent_of_their_mean_size": 3.7}, "PBEsol against HSE06": {"on_each_member's_sign": {"agree": 2, "disagree": 0}, "on_each_pair's_order": {"agree": 1, "disagree": 0}, "mean_difference": 0.07, "mean_absolute_difference_as_percent_of_the_mean_size": 4.0, "mean_absolute_difference_in_changes_between_members_as_percent_of_their_mean_size": 7.4}}}]}